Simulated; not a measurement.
{"formula": "Y2Cu2SnSi", "space_group": "P-6m2", "property": "Bader charges", "method": {"name": "r²SCAN, with Bader's analysis of the density", "program": "our DFT code", "known_error": "In our tests on over 100 crystals, our DFT code's and VASP's mean charges of an element differed by 0.01 e in the median, and by about 0.3 e at most, in perchlorates, where our DFT code's match a calculation with all the electrons."}, "notes": ["Sites are numbered by element in the order of the structure's list, and are given only where an element's atoms differ by 0.05 e or more.", "A Bader charge is not an oxidation state: in a salt it's usually smaller, and in an alloy it also counts how the atoms share the space.", "Our own script averages the atoms' charges, and gives any maximum of the density on a bond between two like atoms of a non-metal or metalloid to those atoms.", "Electrons between the atoms, as in an electride, count as an atom's unless the density has a maximum there.", "The values leave out spin–orbit coupling."], "values": {"mean_charges_e": {"Y": 1.71, "Cu": -0.58, "Sn": -1.02, "Si": -1.25}, "charges_of_unlike_sites_e": {"Cu1": -0.55, "Cu2": -0.6}, "mean_basin_volumes_Å3": {"Y": 16.0, "Cu": 17.9, "Sn": 28.7, "Si": 25.5}}, "structure": {"cell": {"a": 4.291, "c": 7.649}, "sites": [["Y", "2g", 0, 0, 0.2379], ["Cu", "1c", "1/3", "2/3", 0], ["Cu", "1f", "2/3", "1/3", 0.5], ["Sn", "1d", "1/3", "2/3", 0.5], ["Si", "1e", "2/3", "1/3", 0]], "relaxed_in": "r²SCAN", "starting_structure": "a calculated one from the Open Quantum Materials Database"}, "ground_state": {"method": "r²SCAN", "program": "our DFT code", "energy_above_hull_meV_per_atom": 67, "magnetic_order": "none"}, "run_times": {"this_property": ["Our DFT code, r²SCAN single point with Bader charges (6 atoms, 1,008 k-points): 23 s on 4 vCPUs (AMD EPYC)."]}}